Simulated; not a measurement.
{"reaction": "[Ru(H₂O)₆]³⁺ + Br⁻ ⇌ [RuBr(H₂O)₅]²⁺ + H₂O", "what": "Binding of Br⁻, to give Ru(III) with 1 × bromide, at a net charge of +2", "ligand": {"name": "bromide", "as_a_neutral_molecule": "HBr", "SMILES_without_its_movable_protons,_and_with_its_donors_numbered": "[Br-:1]"}, "about": "An equilibrium in water at 25 °C and infinite dilution, of the sort that decides what wet etches, cleans and polishes dissolve and keep in solution. A complex here has one central atom, and is given in its lowest form found, with whatever number of bound waters that has. Ions and ligands are crossed to fill series, so many of these species would really precipitate, polymerise or react further, or form too slowly to be seen, and none of that is considered.", "series": ["Binding of Br⁻, to give M(III) with 1 × bromide, at a net charge of +2", "Binding of L, with a charge of −1, to give Ru(III) with 1 × L, at a net charge of +2", "Binding of Br⁻, to give Ru(III) with n × bromide, at a net charge of +3 − n"], "method": {"solvent": "There are two models of the water, both inside a continuum. The fuller one gives each solute 12 explicit outer waters, beyond any that are bound to its centre. The other has no outer waters. The continuum has no hydrogen bonds, and hydrates small or highly charged ions too weakly, so without outer waters a reaction that neutralises charge is often too favourable by many powers of ten.", "structures": "The learned potential OrbMol-v2, with a cheap continuum and corrections from DFT, searched the number of bound waters, the donors, the protons' places, the shape and the conformation. The lowest forms were then relaxed in B3LYP-D4 by PySCF, in C-PCM water with SMD's radii, with def2-SVP on H to F, def2-TZVP on heavier atoms (less the main groups' f functions), and diffuse functions on N, chalcogens and halogens. They were ranked by their free energy in ωB97M-V, the main method, less 8 kJ/mol for each bound water, which is our estimate of its gain from outer waters. The lowest was given outer waters, as were any close second and any likely form with one or two more bound waters, which may last only among outer ones. The lowest of those was then taken, by that method and the potential's vibrations, or by DFT's own where those were in doubt. It's used in every method. The model with no outer waters uses the form from which that cluster was begun, which needn't be its own lowest. Except under its clusters, a species is described below as it is with no outer waters.", "outer_waters": "The learned potential searched about 250 arrangements of the outer waters on that form, and B3LYP-D4 relaxed the whole of the likeliest cluster in which the solute keeps its protons and ligands. Its vibrations are from one-sided differences of DFT's forces, less the potential's estimate of their anharmonic error. A solute X has the chemical potential of X(H₂O)₁₂, less that of (H₂O)₁₂ at a twelfth of the liquid's concentration. One minimum so stands for the liquid's many arrangements. Bound waters may come off as it relaxes, which leaves more than 12 outer ones, and those further ones are subtracted at water's own chemical potential. The solute's conformation isn't searched again among the waters, so it may keep an inner hydrogen bond that they would really open. A free ligand, or an ion with only water's ligands, usually has the mean of two or three independent searches. Any CCSD(T) value with outer waters is ωB97M-V's, plus what CCSD(T) changes in the reaction without them, in which each proton is for this counted as H₃O⁺ less H₂O. There is none if a species has another form among the waters.", "free_energies": "All methods share the terms for nuclear motion: a rigid rotor with B3LYP-D4's unscaled harmonic vibrations, from differences of its forces, with Grimme's free-rotor entropy for modes under about 100 cm⁻¹. Small imaginary wavenumbers, which waters' nearly free turns often give, count as real. The terms include the spin's multiplicity and the symmetry number, which for a complex and its clusters is that of its donors on the nearest ideal polyhedron, halved if it's chiral and its ligand isn't. A linear complex has the whole molecule's, if that is larger. Other forms, conformers and orbital degeneracy aren't counted. Solutes are at 1 mol/L, and water is the pure liquid.", "energies": "Final energies are single points by PySCF, in the def2-TZVPD basis with density fitting, in SMD's continuum of water at 25 °C, with SMD18's radii for Br and I and at least 2 Å for each metal. Elements past Kr have def2's scalar-relativistic core potentials, and there is no other relativity, no spin–orbit coupling and no counterpoise correction. The second continuum is C-PCM, with 1.2 times the van der Waals radii (1.32 Å for H, and at least 2.4 Å for metals) and no surface tensions. The values in a vacuum are on the same structures. There most ions with two or more negative charges don't bind their last electrons, which only the basis holds in. Open shells are unrestricted. Several fillings of the centre's open shell were tried where its levels lie close.", "water": "With outer waters, a water molecule's chemical potential is the step from (H₂O)₁₂ to (H₂O)₁₃, by the means of about 16 searches of each. Without them, it's that of one molecule in the continuum, at 55.34 mol/L.", "properties": "Charges, spins and Wiberg's bond orders are of ωB97M-V's orbitals in SMD, in intrinsic atomic orbitals that are built on the free atoms' Hartree–Fock orbitals. The frontier levels are that calculation's too, where the lowest empty one is often a diffuse state, and the dipole is about the centre of mass.", "tests": "Of 464 species that were searched again with twice the starts, 13 came out over 14 kJ/mol lower with outer waters, which is 2.5 powers of ten in a constant, and 13 as much higher. The largest fall was 25 kJ/mol. Of 925 searches of outer waters on ions that had several, 1 ended over 25 kJ/mol above their middle one, or the lower of two. Such a stray is left out, but wouldn't be noticed in a complex with a ligand, which nearly always has only one. In 189 reactions with no outer waters, ωB97M-V/def2-QZVPPD was 2.9 kJ/mol from the main method on average (4.2% of their free energies' mean size). In 189 reactions with no outer waters, ωB97M-V by Psi4 was 0.9 kJ/mol from the main method on average (1.3% of their free energies' mean size).", "runs": "The runs below include those on rival forms, whose warnings needn't apply to the forms that are used."}, "results": [{"model": "with 12 outer waters", "equation": "[Ru(H₂O)₆]³⁺ + Br⁻ ⇌ [RuBr(H₂O)₅]²⁺ + H₂O", "known_error": "Against 553 binding constants that were measured, or follow from measured constants, ωB97M-V's values with 12 outer waters were 2.5 powers of ten off on average (50% of their mean size), with a mean error of +1.8. The other methods' average misses were: PBE0-D3(BJ) 3.3, r²SCAN-D4 2.9, CCSD(T) 2.5 (on 131). Between like-charged cases that differ only in the ion or the ligand, the 2741 changes were off by 67% of their measured mean size, and 92% of the 1754 of a power of ten or more had the right sign. Within one oxidation state, the 2708 changes were off by 67% of their measured mean size, and 92% of the 1736 of a power of ten or more had the right sign. The check of ωB97M-V, whose marks were 2 powers of ten, 50% and 85%, was missed. For the 270 with a ligand that we class, like this one, as binding by one donor, the mean error was +0.3, with a standard deviation of 1.9. For the 51 with this case's charges, the mean error was +0.3, with a standard deviation of 2.1. For the 9 with this ligand, the mean error was −0.7, with a standard deviation of 1.3. Too few have this ion to give an error for those.", "scatter": "Independent searches of one solute's outer waters scatter by about 6 kJ/mol, which here is a standard deviation of about 1.3 in the value.", "log₁₀ K of binding": {"ωB97M-V": 1.2, "PBE0-D3(BJ)": 1.4, "r²SCAN-D4": 1.3}, "agreement": "The 3 methods agree in sign, and span 0.2, or 17% of ωB97M-V's value. They share the structures and the model of the water, whose errors aren't in that spread."}, {"model": "with no outer waters", "equation": "[Ru(H₂O)₆]³⁺ + Br⁻ ⇌ [RuBr(H₂O)₅]²⁺ + H₂O", "known_error": "Against 553 binding constants that were measured, or follow from measured constants, ωB97M-V's values with no outer waters were 9.3 powers of ten off on average (185% of their mean size), with a mean error of +9.3. The other methods' average misses were: PBE0-D3(BJ) 10.0, r²SCAN-D4 10.1, LC-ωPBE-D3(BJ) 10.4, CCSD(T) 9.1 (on 188). Between like-charged cases that differ only in the ion or the ligand, the 2741 changes were off by 121% of their measured mean size, and 93% of the 1754 of a power of ten or more had the right sign. Within one oxidation state, the 2708 changes were off by 120% of their measured mean size, and 93% of the 1736 of a power of ten or more had the right sign. The check of ωB97M-V, whose marks were 2 powers of ten, 50% and 85%, was missed. For the 270 with a ligand that we class, like this one, as binding by one donor, the mean error was +6.9, with a standard deviation of 5.1. For the 51 with this case's charges, the mean error was +10.5, with a standard deviation of 5.4. For the 9 with this ligand, the mean error was +8.0, with a standard deviation of 1.6. Too few have this ion to give an error for those.", "log₁₀ K of binding": {"ωB97M-V": 12.0, "PBE0-D3(BJ)": 13.6, "r²SCAN-D4": 13.9, "LC-ωPBE-D3(BJ)": 12.3}, "agreement": "The 4 methods agree in sign, and span 1.9, or 16% of ωB97M-V's value. They share the structures and the model of the water, whose errors aren't in that spread.", "in_another_continuum": {"ωB97M-V in C-PCM": 15.1}}], "free_energy's_parts_kJ_per_mol": {"ωB97M-V energy in a vacuum": -1261.9, "ωB97M-V SMD solvation": 1210.2, "B3LYP-D4 nuclear motion, with spin and symmetry": -16.9, "total with no outer waters": -68.7, "ωB97M-V change to the model with outer waters": 61.6, "total with 12 outer waters": -7.1}, "species": [{"species": "[Ru(H₂O)₆]³⁺", "spin": "doublet", "spins_tried": ["doublet"], "ωB97M-V_⟨S²⟩": 0.752, "coordination_number": 6, "shape": "octahedral", "bonds_to_the_centre": [{"donor": "H₂O", "B3LYP-D4_lengths_Å": [2.025, 2.026, 2.033, 2.034, 2.084, 2.084], "ωB97M-V_bond_orders": [0.41, 0.41, 0.41, 0.41, 0.35, 0.35]}], "ωB97M-V_charges_e": {"Ru": 1.47, "H₂O, on average": 0.26}, "ωB97M-V_spin_on_the_centre": 0.92, "most_positive_proton": {"on": "O", "ωB97M-V_charge_e": 0.459, "B3LYP-D4_bond_length_Å": 0.975}, "ωB97M-V_levels_eV": {"highest filled": -10.667, "lowest empty": -1.834}, "ωB97M-V_dipole_D": 0.03, "ωB97M-V_SMD_solvation_energy_kJ_per_mol": -1990.6, "B3LYP-D4_zero_point_energy_kJ_per_mol": 409.2, "symmetry_number": 24, "searched": {"relaxations by the learned potential": 396, "constitutions ranked by DFT": 6, "forms that DFT began to relax": 10}, "its_clusters_with_outer_waters": [{"hydrogen_bonds_given_to_the_outer_waters": 12, "hydrogen_bonds_taken_from_them": 2, "ωB97M-V_charge_on_them_e": 0.99, "B3LYP-D4_bonds_to_the_centre_Å": {"H₂O": [2.018, 2.02, 2.039, 2.05, 2.105, 2.11]}, "ωB97M-V_chemical_potential_less_that_with_no_outer_waters_kJ_per_mol": -108.7}, {"hydrogen_bonds_given_to_the_outer_waters": 12, "hydrogen_bonds_taken_from_them": 2, "ωB97M-V_charge_on_them_e": 0.98, "B3LYP-D4_bonds_to_the_centre_Å": {"H₂O": [2.026, 2.027, 2.041, 2.057, 2.096, 2.103]}, "ωB97M-V_chemical_potential_less_that_with_no_outer_waters_kJ_per_mol": -104.3}, {"hydrogen_bonds_given_to_the_outer_waters": 12, "hydrogen_bonds_taken_from_them": 2, "ωB97M-V_charge_on_them_e": 1.02, "B3LYP-D4_bonds_to_the_centre_Å": {"H₂O": [2.021, 2.027, 2.031, 2.058, 2.094, 2.121]}, "ωB97M-V_chemical_potential_less_that_with_no_outer_waters_kJ_per_mol": -104.6}]}, {"species": "Br⁻", "spin": "singlet", "ωB97M-V_most_negative_donor's_charge_e": -1.0, "ωB97M-V_levels_eV": {"highest filled": -8.432, "lowest empty": 1.622}, "ωB97M-V_dipole_D": 0.0, "ωB97M-V_SMD_solvation_energy_kJ_per_mol": -253.0, "B3LYP-D4_zero_point_energy_kJ_per_mol": 0.0, "symmetry_number": 1, "its_clusters_with_outer_waters": [{"hydrogen_bonds_given_to_the_outer_waters": 0, "hydrogen_bonds_taken_from_them": 4, "ωB97M-V_charge_on_them_e": -0.25, "ωB97M-V_chemical_potential_less_that_with_no_outer_waters_kJ_per_mol": -22.8}, {"hydrogen_bonds_given_to_the_outer_waters": 0, "hydrogen_bonds_taken_from_them": 5, "ωB97M-V_charge_on_them_e": -0.27, "ωB97M-V_chemical_potential_less_that_with_no_outer_waters_kJ_per_mol": -19.4}, {"hydrogen_bonds_given_to_the_outer_waters": 0, "hydrogen_bonds_taken_from_them": 4, "ωB97M-V_charge_on_them_e": -0.24, "ωB97M-V_chemical_potential_less_that_with_no_outer_waters_kJ_per_mol": -23.0}]}, {"species": "[RuBr(H₂O)₅]²⁺", "spin": "doublet", "spins_tried": ["doublet"], "ωB97M-V_⟨S²⟩": 0.754, "coordination_number": 6, "shape": "octahedral", "opposite_each_other": ["Br and H₂O", "H₂O and H₂O", "H₂O and H₂O"], "bonds_to_the_centre": [{"donor": "Br", "B3LYP-D4_lengths_Å": [2.456], "ωB97M-V_bond_orders": [0.72]}, {"donor": "H₂O", "B3LYP-D4_lengths_Å": [2.044, 2.046, 2.091, 2.096, 2.096], "ωB97M-V_bond_orders": [0.4, 0.4, 0.34, 0.31, 0.34]}], "ωB97M-V_charges_e": {"Ru": 1.3, "Br": -0.47, "H₂O, on average": 0.23}, "ωB97M-V_spin_on_the_centre": 0.91, "most_positive_proton": {"on": "O", "ωB97M-V_charge_e": 0.456, "B3LYP-D4_bond_length_Å": 0.975}, "ωB97M-V_levels_eV": {"highest filled": -9.596, "lowest empty": -1.729}, "ωB97M-V_dipole_D": 17.62, "ωB97M-V_SMD_solvation_energy_kJ_per_mol": -1002.6, "B3LYP-D4_zero_point_energy_kJ_per_mol": 340.3, "symmetry_number": 4, "searched": {"relaxations by the learned potential": 396, "constitutions ranked by DFT": 9, "forms that DFT began to relax": 12}, "B3LYP-D4_harmonic_wavenumbers_cm⁻¹": "92 109 122 142 151 160 167 181 184 188 198 209 213 236 256 383 426 429 434 438 505 523 538 590 669 762 776 788 824 837 1586 1593 1596 1598 1610 3694 3697 3702 3703 3711 3771 3772 3774 3779 3782", "B3LYP-D4_atoms_Å": "Ru 0.000 0.000 0.000; Br 0.059 2.182 1.124; O 1.095 -0.869 1.494; O -1.731 -0.498 1.062; O -1.108 0.753 -1.545; O 1.755 0.341 -1.095; O -0.039 -1.872 -0.942; H 1.771 -1.516 1.220; H 0.586 -1.270 2.223; H -2.215 0.258 1.442; H -2.385 -0.995 0.538; H -2.076 0.671 -1.475; H -0.854 0.467 -2.441; H 1.729 1.121 -1.678; H 2.562 0.440 -0.559; H 0.417 -1.918 -1.802; H -0.913 -2.282 -1.061", "its_clusters_with_outer_waters": [{"hydrogen_bonds_given_to_the_outer_waters": 10, "hydrogen_bonds_taken_from_them": 1, "ωB97M-V_charge_on_them_e": 0.81, "B3LYP-D4_bonds_to_the_centre_Å": {"Br": [2.495], "H₂O": [2.038, 2.055, 2.057, 2.104, 2.122]}, "ωB97M-V_chemical_potential_less_that_with_no_outer_waters_kJ_per_mol": -75.1}], "the_first_cluster's_B3LYP-D4_atoms_Å": "Ru 0.000 0.000 0.000; Br 0.508 0.486 2.394; O 1.522 -1.382 -0.074; O -1.352 -1.515 0.618; O -1.509 1.369 -0.040; O 1.324 1.502 -0.644; O -0.423 -0.491 -1.950; H 1.907 -1.561 -0.980; H 1.262 -2.262 0.317; H -1.977 -1.220 1.341; H -1.941 -1.747 -0.142; H -2.457 1.055 -0.088; H -1.352 2.121 -0.670; H 0.806 2.246 -1.041; H 1.973 1.222 -1.347; H -0.101 0.072 -2.721; H -1.345 -0.812 -2.099; O -0.513 3.277 -1.591; H -0.555 4.194 -1.281; H -0.614 3.309 -2.577; O -4.484 -2.736 3.642; H -5.419 -2.815 3.393; H -4.103 -3.605 3.436; O 1.031 -1.892 -4.657; H 0.748 -0.954 -4.595; H 0.215 -2.406 -4.561; O 2.977 0.806 -2.617; H 3.065 -0.178 -2.581; H 3.872 1.172 -2.680; O 2.617 -1.866 -2.454; H 2.031 -1.990 -3.248; H 3.283 -2.568 -2.488; O -3.972 0.390 -0.003; H -3.907 0.012 0.908; H -4.739 0.983 -0.008; O -3.199 -0.720 2.360; H -2.907 -0.098 3.044; H -3.674 -1.451 2.835; O -2.885 -1.503 -1.635; H -3.431 -2.155 -2.100; H -3.497 -0.852 -1.220; O 0.982 5.009 -5.478; H 0.678 5.929 -5.420; H 1.116 4.857 -6.427; O 0.575 0.791 -3.993; H 0.134 1.654 -4.179; H 1.473 0.997 -3.653; O -0.668 3.206 -4.293; H -0.118 3.885 -4.762; H -1.542 3.231 -4.712; O 0.462 -3.576 1.003; H 0.722 -3.739 1.923; H -0.349 -3.025 1.055"}], "run_times": ["a search by a learned potential (OrbMol-v2, with a cheap continuum), with single points by B3LYP-D4 in C-PCM water in PySCF, 5 runs (3 to 20 atoms): 18 to 195 s each on 8 vCPUs (AMD EPYC).", "relaxation of the likeliest forms by B3LYP-D4 in C-PCM water, in PySCF, 5 runs (17 to 20 atoms): 201 to 1,124 s each on 8 vCPUs (AMD EPYC, Intel Xeon).", "a search by a learned potential (OrbMol-v2, with a cheap continuum), with single points and forces by B3LYP-D4 in C-PCM water in PySCF, 2 runs (19 to 20 atoms): 160 to 286 s each on 8 vCPUs (AMD EPYC, Intel Xeon).", "relaxation of the likeliest forms by B3LYP-D4 in C-PCM water, in PySCF (3 atoms): 17 s on 4 vCPUs (AMD EPYC).", "vibrations by B3LYP-D4 in C-PCM water, in PySCF (3 atoms): 5 s on 4 vCPUs (AMD EPYC).", "def2-TZVPD single points in PySCF, in four functionals in SMD water, and in ωB97M-V also in C-PCM and a vacuum, 9 runs (1 to 19 atoms): 11 to 653 s each on 4 vCPUs (AMD EPYC, Intel Xeon).", "vibrations by B3LYP-D4 in C-PCM water, in PySCF, 2 runs (17 to 19 atoms): 376 to 388 s each on 16 vCPUs (AMD EPYC).", "a search of outer waters by a learned potential (OrbMol-v2, with a cheap continuum), 7 runs (37 to 55 atoms): 426 to 1,204 s each on 32 vCPUs (AMD EPYC).", "relaxation with outer waters by B3LYP-D4 in C-PCM water, in PySCF, 7 runs (37 to 55 atoms): 309 to 1,447 s each on 16 vCPUs (AMD EPYC, Intel Xeon).", "vibrations with outer waters by B3LYP-D4 in C-PCM water, in PySCF, 15 runs (37 to 55 atoms): 790 to 2,474 s each on 32 vCPUs (AMD EPYC, Intel Xeon).", "def2-TZVPD single points in PySCF, in three functionals in SMD water, 4 runs (53 to 55 atoms): 1,145 to 2,246 s each on 16 vCPUs (AMD EPYC).", "single point by B3LYP-D4 in C-PCM water, in PySCF (1 atoms): 13 s on 4 vCPUs (AMD EPYC).", "def2-TZVPD single points in PySCF, in three functionals in SMD water, 3 runs (37 atoms): 606 to 923 s each on 8 vCPUs (AMD EPYC)."]}